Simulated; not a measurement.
{"formula": "Ti2NiIr", "space_group": "Fmmm", "property": "orbital make-up of the electronic states", "method": {"name": "r²SCAN, with Löwdin's projections of the states", "program": "our DFT code", "known_error": "In our tests on 61 crystals, our DFT code and VASP agreed within 0.05 eV on a centre and 1 point on a share nine times in ten, but another choice of orbitals often changes a share by 10 to 60% of itself, and typically moves a centre by 0.1 eV, or by 0.3 for an early metal's d and 0.7 for a metal's p."}, "notes": ["Our DFT code projects the states on free atoms' orbitals, made orthogonal by Löwdin's method, and our own script averages over energy, so counts and shares are approximate.", "A shell's centre is the mean energy of the middle 80% of its filled states, over all its element's atoms, and its marks are the means around their 10% and 90% points. Its count includes its share of the bonds, so a formally empty shell has one too.", "Energies are from the Fermi level, and states are counted down to −12 eV, or −17 for Ti 3d. A shell may have gaps between its marks, so its centre is a mean and needn't be a level. Weight in a distant band can pull a mark far out, and the centre too.", "Densities of states are of both spins, and are converged to about 5%, except beside narrow peaks and in dips. Those at the Fermi level are averaged over about 0.1 eV, so beside a steep edge they take in its tail.", "The rest of the states lies in shells that aren't named, such as most elements' outer s, or in no orbital, as between the atoms. Most metals' empty p shells aren't projected on, so their neighbours' counts and shares take in part of that weight.", "These states are calculated without spin–orbit coupling, which would split Ir 5d."], "caution": "The crystal's structure or ground state is in some doubt; see the notes after the results.", "structure": {"cell": {"a": 5.924, "b": 8.74, "c": 8.842}, "sites": [["Ti", "8f", 0.25, 0.25, 0.25], ["Ti", "8g", 0.2368, 0, 0], ["Ni", "8i", 0, 0, 0.2842], ["Ir", "8h", 0, 0.253, 0]], "relaxed_in": "r²SCAN", "starting_structure": "a calculated one from the Alexandria database"}, "values": {"filled_shells": {"Ti 3d": {"electrons_per_atom": 2.9, "centre_eV": -2.57, "lower_mark_eV": -5.0, "upper_mark_eV": -0.3}, "Ni 3d": {"electrons_per_atom": 8.8, "centre_eV": -2.25, "lower_mark_eV": -3.5, "upper_mark_eV": -1.0}, "Ir 5d": {"electrons_per_atom": 7.9, "centre_eV": -4.01, "lower_mark_eV": -5.3, "upper_mark_eV": -2.2}}, "states_at_the_fermi_level_per_eV_per_atom": 0.93, "mean_states_per_eV_per_atom_in_ranges_from_the_fermi_level": {"−1.5 to 0 eV": 0.64, "−0.3 to 0 eV": 0.91, "0 to 0.3 eV": 0.91, "0 to 1.5 eV": 1.34}, "shares_at_the_fermi_level_percent": {"Ti 3d": 61, "Ni 3d": 20, "Ir 5d": 6, "the rest": 13}, "states_at_the_fermi_level_per_eV_per_atom_of_its_element": {"Ti 3d": 1.14, "Ni 3d": 0.75, "Ir 5d": 0.21}}, "ground_state": {"method": "r²SCAN", "program": "our DFT code", "energy_above_hull_meV_per_atom": 48, "magnetic_order": "none"}, "notes_on_the_results": {"notes": ["Within 1.5 eV of the Fermi level the density of states, per eV and atom and averaged over about 0.1 eV, is highest (1.86) at +1.40 eV. Within 1.5 eV of the Fermi level it is lowest (0.36) at −1.20 eV.", "The remaining notes are on the crystal's structure and ground state.", "Another structure of this formula, one from the Materials Project in space group Fm-3m, lies 10 meV per atom below the crystal."]}, "run_times": {"this_property": ["Our DFT code, r²SCAN single point with density of states (8 atoms, 8×8×8 k-mesh, 15×15×15 k-mesh for the density of states): 50 s on 16 vCPUs (Intel Xeon)."]}}